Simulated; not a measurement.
{"formula": "SiC", "space_group": "P6_3mc", "property": "surface energy and band edges", "of": {"face": "(1 0 -1 1)", "terminations": ["Si, with C at 0.12 Å, SiC (out of Si3C3) at 0.45 Å and Si at 0.72 Å beneath it as cut", "Si2C2 (out of Si3C3), with Si2C2 at 0.72 Å beneath it as cut"]}, "method": {"name": "r²SCAN on a slab, with HSE06 for the band edges that are marked so", "program": "dft", "known_error": "We haven't tested such a face's values against measurement."}, "notes": ["The surface stress is rough: in our test on one face of a metal, it went from 0.8 to 1.9 N/m with the mesh and the thickness.", "The cut isn't flat, but goes round some atoms.", "The cut breaks 13.7 Si–C (1.88 to 1.89 Å) bonds per nm², for the two new faces together.", "The slab's two sides differ, so its energy and stress are their means, and any pair of numbers is in the order of the terminations.", "The slab is bare and stoichiometric. A learned potential (PET-OMat) chose its cut and starting positions, from which r²SCAN relaxed it, with its middle held. A reconstruction may have been missed.", "The remaining notes are on the crystal's structure and ground state.", "The gap in r²SCAN is typically 20 to 30% too narrow, by our tests."], "caution": "Some of these results are doubtful; see the notes after them.", "structure": {"cell": {"a": 3.078, "c": 40.289}, "sites": [["Si", "2a", 0, 0, 0], ["Si", "2a", 0, 0, 0.125], ["Si", "2a", 0, 0, 0.2501], ["Si", "2b", "1/3", "2/3", 0.0625], ["Si", "2b", "1/3", "2/3", 0.3125], ["Si", "2b", "1/3", "2/3", 0.4376], ["Si", "2b", "1/3", "2/3", 0.6876], ["Si", "2b", "1/3", "2/3", 0.8751], ["C", "2a", 0, 0, 0.0469], ["C", "2a", 0, 0, 0.1719], ["C", "2a", 0, 0, 0.297], ["C", "2b", "1/3", "2/3", 0.1095], ["C", "2b", "1/3", "2/3", 0.3594], ["C", "2b", "1/3", "2/3", 0.4844], ["C", "2b", "1/3", "2/3", 0.7346], ["C", "2b", "1/3", "2/3", 0.9221]], "relaxed_in": "r²SCAN", "starting_structure": "a calculated one from the Materials Project", "slab": {"atoms": 192, "thickness_A": 16.0, "surface_cell": {"a": 3.08, "b": 40.41, "gamma": 87.8}}}, "values": {"mean_surface_energy_J_per_m2": 3.59, "ionisation_energy_eV": null, "electron_affinity_eV": null, "mean_tensile_surface_stress_averaged_over_directions_N_per_m": -0.5, "outer_atoms_move_out_from_slab_middle_A": [{"Si": -0.19}, {"Si": -0.19, "C": -0.15}]}, "measured": ["Measured on SiC (phase not stated): mean surface energy 2.8 J/m² (ceramic).", "Measured on SiC (hexagonal, P63mc): mean surface energy 3 J/m²."], "ground_state": {"method": "r²SCAN", "program": "dft", "energy_above_hull_meV_per_atom": 0, "magnetic_order": "none"}, "notes_on_the_results": {"notes": ["Once relaxed, the slab seems to have an electric field inside, which tilts its levels from one face to the other. So its levels are unreliable, and aren't given as values.", "The slab has no gap, because its faces have states of their own or charge passes between them. Moments or a larger reconstruction could open a gap and lower the energy.", "The remaining notes are on the crystal's structure and ground state.", "One structure of this formula that might lie lower, SiC (a second form in space group R3m, with 98 atoms in its primitive cell), went uncalculated, so the energy above the hull may be too low."]}, "run_times": {"this_property": ["The learned potential PET-OMat, first guess at the structure, which DFT may not use (32 atoms): 14 s on 4 vCPUs (AMD EPYC).", "The learned potential PET-OMat, screening and relaxations of candidate slabs, 5 runs: from 88 s (at most 128 atoms, 1 face) to 5.0 min (at most 200 atoms, 1 face) on 16 vCPUs, summing to 16 min.", "r²SCAN relaxation in a fixed cell, 9 runs (cell with vacuum): from 1.8 min (128 atoms, 6 k-points, 7 steps) to 9.8 min (192 atoms, 12 k-points, 7 steps) on 16 vCPUs (AMD EPYC), summing to 41 min.", "r²SCAN single point, 23 runs: from 23 s (64 atoms, 49 k-points, cell with vacuum) to 16 min (192 atoms, 36 k-points, cell with vacuum) on 16 vCPUs (AMD EPYC), summing to 1.8 h.", "r²SCAN single point, 3 runs (32 atoms): from 15 s (49 k-points) to 35 s (70 k-points) on 4 vCPUs (AMD EPYC), summing to 83 s.", "HSE06 single point (32 atoms, 64 k-points): 35 s on 16 vCPUs (AMD EPYC).", "r²SCAN single point with band energies, 2 runs (32 atoms, bands at 1 k-point): 16 s (64 k-points) and 16 s (49 k-points) on 4 vCPUs (AMD EPYC).", "HSE06 single point, 3 runs (128 atoms, 7 k-points, cell with vacuum): 1.8 to 6.6 h each on 32 vCPUs (AMD EPYC), summing to 13 h.", "HSE06 single point, with its SCF unconverged, 2 runs (128 atoms, 7 k-points, cell with vacuum): 17 to 24 min each on 32 vCPUs (AMD EPYC).", "Together these used 487 vCPU-hours.", "These runs were for 6 cuts of its faces together."]}}